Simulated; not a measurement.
{"formula": "Y3Co2Si2", "space_group": "Pbcm", "property": "altermagnetism and spin splitting", "method": {"name": "r²SCAN", "program": "dft", "known_error": "Its classing of a given order agreed with a second analysis for all 137 antiferromagnets in our tests, so it is as sure as the calculated order and structure."}, "notes": ["The remaining notes are on the crystal's structure and ground state.", "r²SCAN puts the magnetic metals Cr, Fe and Co too low in energy beside many of their compounds, so one that has been made can seem unstable, most of all where that element is among its competing phases."], "caution": "The crystal's structure or ground state is in some doubt; see the notes after the results.", "values": {"is_altermagnet": false, "largest_spin_moment_within_a_sphere_μB": 0.31, "best_other_order_less_best_altermagnet_meV_per_magnetic_atom": -6.0}, "structure": {"cell": {"a": 5.552, "b": 7.599, "c": 12.525}, "sites": [["Y", "4d", 0.1264, 0.2495, 0.25], ["Y", "8e", 0.3617, 0.6067, 0.602], ["Co", "8e", 0.1363, 0.5254, 0.0851], ["Si", "4c", 0.1001, 0.25, 0], ["Si", "4d", 0.3442, 0.597, 0.25]], "relaxed_in": "r²SCAN", "starting_structure": "a calculated one from the Alexandria database"}, "ground_state": {"method": "r²SCAN", "program": "dft", "energy_above_hull_meV_per_atom": 48, "magnetic_order": "antiferromagnetic"}, "notes_on_the_results": {"notes": ["In the calculated order, spins are opposed in all of the Co–Co pairs at 2.64 Å. The real crystal's pattern can be another.", "It isn't an altermagnet, since an inversion takes one spin's atoms to the other's, which makes the two spins' bands the same at every k-point. Of the orders that were searched, the best altermagnet lies 6 meV per Co higher. That compares the best order of each sort on the structure and k-points of the search's rougher runs, and so leaves out what each gains by relaxing.", "The remaining notes are on the crystal's structure and ground state.", "DFT often gives a metal weak moments that the real one lacks, so this one's may not be real."]}}